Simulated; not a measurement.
{"title": "On HfF₄(100) with one added HfF₄ unit, one Hf atom takes 2 NMe₂ in exchange for the surface's halide", "sort": "ligand exchange", "process": "A model of a step in thermal atomic layer etching. Materials and reagents are varied systematically, so this pair needn't be a known or workable etch.", "surface": "HfF₄(100) with one added HfF₄ unit. The reacting atom is the added Hf. As prepared it has 6 F as neighbours, of which 2 F are terminal. But the starting surface here is a rebuilt form that a search found, 0.09 eV below the prepared one in r²SCAN+rVV10, in which the Hf atom has 6 F as neighbours.", "notation": "Each energy is that of its equation's right side less the left, so it's negative where energy is released. What isn't in square brackets is a gas. NMe₂ is dimethylamide.", "series": [{"series": "On fluorides and fluorinated surfaces, a metal atom takes 2 NMe₂ in exchange for the surface's halide", "what_changes": "the surface", "here": "HfF₄(100) with one added HfF₄ unit"}, {"series": "On surfaces of HfF₄, a metal atom takes 2 NMe₂ in exchange for the surface's halide", "what_changes": "the face or the site", "here": "HfF₄(100) with one added HfF₄ unit"}, {"series": "On HfF₄(100) with one added HfF₄ unit, one Hf atom takes 2 of an anionic ligand in exchange for the surface's halide", "what_changes": "the ligand", "here": "NMe₂"}, {"series": "On HfF₄(100) with one added HfF₄ unit, one Hf atom takes one NMe₂ after another", "what_changes": "their number", "here": 2}], "method": {"slab": "The slab was cut from the crystal, at r²SCAN+rVV10's lattice, as a stoichiometric and nonpolar one whose ending the learned potential PET-MAD chose. Both its sides were relaxed in r²SCAN+rVV10 before its lowest atoms were held. One formula unit was then put on top, in the lowest place that the potential found, as a model of a rough surface. A search with that potential then led to a lower form of its top, which DFT confirmed and relaxed. For this record DFT relaxed all but the 54 held atoms of the slab's 165 (Hf₃₃F₁₃₂), in a periodic cell of 12.51 by 12.51 Å at 104° (1.52 nm²) that is 35 Å high.", "dft": "Plane-wave PAW DFT in our DFT code, with a cutoff of 570 eV (around which the plane waves fade out), the Γ point alone, Gaussian smearing of 0.02 eV and a dipole correction. Each gas is one molecule in a box, at the same cutoff. Structures were converged on r²SCAN+rVV10's own forces, to 0.03 eV/Å unless a doubt says otherwise, by our optimiser, in which a learned potential only chooses the next point. Each energy is then a single point with a search for lower electronic states, magnetic ones included. The values in HSE06-D3(BJ), rev-vdW-DF2, RPBE and ωB97M-V are such single points on r²SCAN+rVV10's structures, and not those methods' own minima or saddles. RPBE has no dispersion term, so can put a state that dispersion binds, as it does a large adsorbed molecule, far too high.", "search": "Each changed surface was searched with the potential PET-MAD-S 1.6, learned from r²SCAN without spin, with D3(BJ) added, in 144 to 480 relaxations from random starts, short hot dynamics, ligands placed anew and hops of anions. Only forms in which every ligand is whole and bonded to the reacting atom, and no other metal atom has moved by over 1.6 Å, were counted. Those counts include a deeper search, from new starts and with more moves of anions, for the surface with 2 NMe₂ on its Hf atom and 2 F fewer and the surface without its Hf atom and 4 F. The vacancy was also searched without the limit on moves, which gained 0.1 eV at most. More starts were then made from these states' forms and their relatives' (with other ligands, or more or fewer, on this slab or a like one), and most were first relaxed and ranked with a second learned potential. Such a start led DFT to the given form of [the starting surface], [the surface with 1 NMe₂ on its Hf atom and 1 F fewer] and [the surface with 2 NMe₂ on its Hf atom and 2 F fewer]. This record's counts and times leave out that ranking, and the starts that weren't kept. Molecules' shapes and spins were searched with the learned potential OrbMol-v2. DFT relaxed the lowest one or few of each, and its own lowest is given. A lower form may exist.", "crystal": "The bulk crystal is HfF₄ in the space group C2/c, relaxed in r²SCAN+rVV10, with a 3×3×4 mesh of k-points."}, "known_errors": ["This sort missed our check against the temperatures at which chlorosilanes and TiCl₄ begin to etch fluoride powders, which tests only an order. Over 17 cases, the energy of an atom's whole removal from one flat face in r²SCAN+rVV10 put 28 of 38 like pairs (74%) in the measured order, where the mark was 75% and chance gives 50%. Those cases rest on seven slabs, and no other ligand or sort of surface was tested.", "A search with twice the effort and another seed led DFT to a form of one of the changed surfaces over 0.1 eV lower in 11 of 46 repeated cases (by up to 1.33 eV). Those repeats were made without any deeper search. On halides, slabs with 1.5 to 2.1 times the atoms changed 12 cases' energies by 0.076 eV on average (2.1% of their mean size), and by at most 0.22. VASP, on the same structures and where it found the same total moments, changed 26 cases' energies by 0.035 eV on average (1.3% of their mean size), and by at most 0.18. A finer k-mesh changed 24 cases' energies by 0.007 eV on average (0.2% of their mean size), and by at most 0.08.", "With two or more ligands on the atom, one search alone can miss a far lower form. ", "Molecules and crystals passed our check of the changes between like cases, against measured or tabulated enthalpies, which include the vibrations that these energies lack. r²SCAN+rVV10's mean errors, with their shares of the enthalpies' mean size, were 0.17 eV (5%) for 19 sublimations of halides, 0.10 eV (9%) for 13 gaseous dimers and adducts, 0.31 eV (33%) for 9 gas reactions that each exchange two to four F for Cl (half of it from InF₃ alone) and 0.33 eV (35%) for 4 reactions that form gaseous acetylacetonates. In the first two groups its values mostly lie above the enthalpies. On r²SCAN+rVV10's structures the four shares were 4, 8, 50 and 52% in HSE06-D3(BJ); 11, 10, 39 and 46% in rev-vdW-DF2; 43, 42, 41 and 53% in RPBE; 4, 5, 35 and 24% in ωB97M-V.", "Energies are electronic ones, extrapolated to no smearing, with no zero-point, thermal or entropy terms and no spin–orbit coupling. They hold for this slab and coverage, and the slab's size wasn't varied for this case.", "These are differences between minima. No barrier was calculated, nor any decomposition of the ligands, and each gas is the one written molecule, though some would condense or form larger ones."], "values": [{"quantity": "energy to take up the last ligand from its acid", "definition": "[the surface with 1 NMe₂ on its Hf atom and 1 F fewer] + HNMe₂ → [the surface with 2 NMe₂ on its Hf atom and 2 F fewer] + HF", "eV": {"r²SCAN+rVV10": 0.67, "HSE06-D3(BJ)": 0.62, "rev-vdW-DF2": 0.65, "RPBE": 1.24, "ωB97M-V": 0.62}, "agreement": "The 4 methods with dispersion agree on the sign, and span 0.05 eV, or 7% of r²SCAN+rVV10's value. RPBE, without dispersion, has the same sign as r²SCAN+rVV10."}, {"quantity": "energy for the atom to leave with its ligands", "definition": "[the surface with 2 NMe₂ on its Hf atom and 2 F fewer] → [the surface without its Hf atom and 4 F] + HfF₂(NMe₂)₂", "eV": {"r²SCAN+rVV10": 3.27, "HSE06-D3(BJ)": 2.87, "rev-vdW-DF2": 2.48, "RPBE": 0.19, "ωB97M-V": 3.27}, "agreement": "The 4 methods with dispersion agree on the sign, and span 0.79 eV, or 24% of r²SCAN+rVV10's value. RPBE, without dispersion, has the same sign as r²SCAN+rVV10."}, {"quantity": "energy for the atom to leave as its plain halide", "definition": "[the starting surface] → [the surface without its Hf atom and 4 F] + HfF₄", "eV": {"r²SCAN+rVV10": 2.21, "HSE06-D3(BJ)": 1.61, "rev-vdW-DF2": 1.27, "RPBE": -0.78, "ωB97M-V": 2.27}, "agreement": "The 4 methods with dispersion agree on the sign, and span 1.00 eV, or 45% of r²SCAN+rVV10's value. RPBE, without dispersion, has the opposite sign to r²SCAN+rVV10."}, {"quantity": "energy of the whole removal from this site", "definition": "[the starting surface] + 2 HNMe₂ → [the surface without its Hf atom and 4 F] + HfF₂(NMe₂)₂ + 2 HF", "eV": {"r²SCAN+rVV10": 4.47, "HSE06-D3(BJ)": 3.74, "rev-vdW-DF2": 3.43, "RPBE": 1.65, "ωB97M-V": 4.52}, "agreement": "The 4 methods with dispersion agree on the sign, and span 1.09 eV, or 24% of r²SCAN+rVV10's value. RPBE, without dispersion, has the same sign as r²SCAN+rVV10."}, {"quantity": "energy of the whole removal from the bulk crystal", "definition": "[one Hf atom's share of the bulk crystal] + 2 HNMe₂ → HfF₂(NMe₂)₂ + 2 HF", "eV": {"r²SCAN+rVV10": 4.98, "HSE06-D3(BJ)": 4.52, "rev-vdW-DF2": 4.14, "RPBE": 2.92, "ωB97M-V": 5.02}, "agreement": "The 4 methods with dispersion agree on the sign, and span 0.88 eV, or 18% of r²SCAN+rVV10's value. RPBE, without dispersion, has the same sign as r²SCAN+rVV10."}, {"quantity": "energy to take up the last ligand from another reagent", "definition": "[the surface with 1 NMe₂ on its Hf atom and 1 F fewer] + Ga(NMe₂)₃ → [the surface with 2 NMe₂ on its Hf atom and 2 F fewer] + GaF(NMe₂)₂", "eV": {"r²SCAN+rVV10": -0.06, "HSE06-D3(BJ)": -0.06, "rev-vdW-DF2": -0.04, "RPBE": 0.33, "ωB97M-V": -0.07}, "agreement": "The 4 methods with dispersion agree on the sign, and span 0.03 eV. RPBE, without dispersion, has the opposite sign to r²SCAN+rVV10."}, {"quantity": "energy of the whole removal from this site by that reagent", "definition": "[the starting surface] + 2 Ga(NMe₂)₃ → [the surface without its Hf atom and 4 F] + HfF₂(NMe₂)₂ + 2 GaF(NMe₂)₂", "eV": {"r²SCAN+rVV10": 3.0, "HSE06-D3(BJ)": 2.38, "rev-vdW-DF2": 2.04, "RPBE": -0.17, "ωB97M-V": 3.12}, "agreement": "The 4 methods with dispersion agree on the sign, and span 1.08 eV, or 36% of r²SCAN+rVV10's value. RPBE, without dispersion, has the opposite sign to r²SCAN+rVV10."}], "notes": ["HSE06-D3(BJ), rev-vdW-DF2 and above all RPBE put the prepared surface below the rebuilt one, which shifts their values wherever only one side is rebuilt.", "With 1 NMe₂, the Hf atom has moved 2.2 Å from its place in the rebuilt surface.", "With 2 NMe₂, the Hf atom has moved 2.1 Å from its place in the rebuilt surface."], "states": {"about": "All of these are r²SCAN+rVV10's, unless a key names another method. An atom's number is its place in the cell, and a bonded neighbour is any atom within about 1.3 times the sum of the covalent radii. A slab's gap and edges are those of the whole thin slab at its k-points, surface states and underside included, so they aren't the material's own. Where a molecule has no bound empty level, its LUMO is a state of its box. The dipole is the whole cell's, and is positive where its positive end is on top. Numbers differ from state to state. Positions are those of the reacting atom, its ligands and their bonded neighbours, or of the atoms around a vacancy, with the vacuum along +z.", "each": [{"state": "the starting surface", "formula": "Hf₃₃F₁₃₂", "other_starts_relaxed_by_dft_lie_higher_by_eV": [0.09], "bonded_neighbours_Å": {"Hf161": "F165 1.88, F150 1.98, F163 2.03, F162 2.05, F144 2.06, F164 2.07"}, "bonds_that_tie_it_to_the_surface_Å": {"Hf161": [1.98, 2.03, 2.05, 2.06, 2.07]}, "bader_charges_e": {"Hf161": 2.91}, "gap_eV": {"r²SCAN+rVV10": 5.83, "HSE06-D3(BJ)": 7.43}, "band_edges_from_the_vacuum_eV": {"r²SCAN+rVV10": {"highest_filled": -10.15, "lowest_empty": -4.32}, "HSE06-D3(BJ)": {"highest_filled": -11.32, "lowest_empty": -3.89}}, "dipole_e_Å": 0.37, "positions_Å": "F144 2.66 -0.51 17.29; F150 2.11 -2.61 18.68; Hf161 2.89 -0.89 19.29; F162 3.44 1.08 19.09; F163 0.98 -0.21 19.30; F164 4.79 -1.47 18.71; F165 3.14 -1.11 21.14"}, {"state": "the surface with 1 NMe₂ on its Hf atom and 1 F fewer", "formula": "Hf₃₃C₂H₆NF₁₃₁", "other_starts_relaxed_by_dft_lie_higher_by_eV": [0.34, 0.45, 0.55, 0.8], "bonded_neighbours_Å": {"Hf161": "F162 1.88, F145 1.90, F163 2.12, F150 2.13, F144 2.21, F133 2.47, N165 2.22"}, "bonds_that_tie_it_to_the_surface_Å": {"Hf161": [2.12, 2.13, 2.21, 2.47]}, "ligands'_bonds_to_metal_atoms_Å": ["NMe₂: N165–Hf24 2.18, N165–Hf161 2.22"], "rise_from_its_starting_place_Å": 0.92, "bader_charges_e": {"Hf161": 2.78, "N165": -1.29, "sum over the ligands": -0.46}, "gap_eV": {"r²SCAN+rVV10": 3.58, "HSE06-D3(BJ)": 4.74}, "dipole_e_Å": 0.25}, {"state": "the surface with 2 NMe₂ on its Hf atom and 2 F fewer", "formula": "Hf₃₃C₄H₁₂N₂F₁₃₀", "other_starts_relaxed_by_dft_lie_higher_by_eV": [0.77, 1.07, 1.11, 1.12, 1.18], "bonded_neighbours_Å": {"Hf159": "F163 1.89, F160 1.92, F161 2.18, F144 2.21, F133 2.43, N173 2.20, N164 2.26"}, "bonds_that_tie_it_to_the_surface_Å": {"Hf159": [2.18, 2.21, 2.43]}, "ligands'_bonds_to_metal_atoms_Å": ["NMe₂: N164–Hf24 2.16, N164–Hf159 2.26", "NMe₂: N173–Hf25 2.23, N173–Hf159 2.20"], "rise_from_its_starting_place_Å": 0.91, "bader_charges_e": {"Hf159": 2.72, "N164": -1.28, "N173": -1.27, "sum over the ligands": -0.97}, "gap_eV": {"r²SCAN+rVV10": 3.25, "HSE06-D3(BJ)": 4.39}, "band_edges_from_the_vacuum_eV": {"r²SCAN+rVV10": {"highest_filled": -7.3, "lowest_empty": -4.05}, "HSE06-D3(BJ)": {"highest_filled": -8.03, "lowest_empty": -3.64}}, "dipole_e_Å": 0.6, "positions_Å": "Hf24 3.06 2.64 17.82; Hf25 -0.58 0.45 17.98; F133 1.13 1.91 18.25; F144 3.45 0.79 18.61; Hf159 1.93 0.72 20.20; F160 1.72 1.30 22.02; F161 1.14 -0.59 18.64; F163 2.88 -0.82 20.77; N164 2.83 2.77 19.96; C165 4.12 2.80 20.68; C166 1.99 3.89 20.41; H167 4.76 1.97 20.38; H168 3.95 2.73 21.76; H169 4.66 3.73 20.48; H170 1.64 3.72 21.43; H171 1.10 4.00 19.77; H172 2.54 4.83 20.37; N173 -0.27 0.71 20.17; C174 -0.94 1.89 20.75; C175 -0.68 -0.48 20.95; H176 -0.65 2.00 21.80; H177 -2.02 1.78 20.68; H178 -0.67 2.79 20.21; H179 -0.47 -0.32 22.01; H180 -0.15 -1.38 20.62; H181 -1.76 -0.65 20.84"}, {"state": "HNMe₂", "formula": "C₂H₇N", "bonded_neighbours_Å": {"H1": "N2 1.01"}, "bader_charges_e": {"H1": 0.34, "N2": -1.03}}, {"state": "HF", "formula": "HF", "bonded_neighbours_Å": {"H1": "F2 0.92"}, "bader_charges_e": {"H1": 0.72, "F2": -0.72}}, {"state": "the surface without its Hf atom and 4 F", "formula": "Hf₃₂F₁₂₈", "other_starts_relaxed_by_dft_lie_higher_by_eV": [0.29], "bonded_neighbours_Å": {"F144": "Hf24 1.88", "F149": "Hf32 1.87", "F160": "Hf29 1.87", "Hf24": "F144 1.88, F145 1.91, F123 2.11, F118 2.12, F132 2.16, F117 2.19, F133 2.23", "Hf25": "F143 1.87, F133 2.01, F119 2.02, F110 2.02, F124 2.04, F116 2.11", "Hf32": "F149 1.87, F111 2.06, F138 2.06, F135 2.07, F115 2.09, F140 2.13, F137 2.18", "Hf27": "8 F at 2.06 to 2.13"}, "gap_eV": {"r²SCAN+rVV10": 6.04, "HSE06-D3(BJ)": 7.61}, "dipole_e_Å": 0.0, "positions_Å": "Hf24 2.93 2.69 17.87; Hf25 -0.49 0.46 17.83; Hf27 2.47 -0.37 15.09; Hf32 2.19 -4.04 16.97; F144 3.65 1.93 19.43; F149 2.15 -3.84 18.83; F160 5.85 -2.02 18.85"}, {"state": "HfF₂(NMe₂)₂", "formula": "HfC₄H₁₂N₂F₂", "bonded_neighbours_Å": {"Hf1": "F2 1.91, F3 1.92, N4 2.00, N13 2.01"}, "bader_charges_e": {"Hf1": 2.56, "F2": -0.73, "F3": -0.73, "N4": -1.28, "N13": -1.28}, "homo_lumo_gap_eV": {"r²SCAN+rVV10": 4.89, "HSE06-D3(BJ)": 5.42}, "positions_Å": "Hf1 9.34 9.33 9.29; F2 8.39 10.34 10.62; F3 10.22 10.46 8.01; N4 8.12 8.03 8.38; C5 8.61 7.43 7.15; C6 6.78 7.60 8.72; H7 7.97 7.67 6.29; H8 8.66 6.34 7.23; H9 9.62 7.79 6.92; H10 6.06 7.84 7.93; H11 6.45 8.08 9.64; H12 6.74 6.51 8.88; N13 10.76 8.22 10.18; C14 11.80 9.01 10.81; C15 10.96 6.80 10.31; H16 11.62 10.08 10.68; H17 12.79 8.80 10.36; H18 11.87 8.81 11.88; H19 10.99 6.50 11.37; H20 11.92 6.49 9.86; H21 10.16 6.25 9.82"}, {"state": "HfF₄", "formula": "HfF₄", "bonded_neighbours_Å": {"Hf1": "F5 1.89, F2 1.89, F4 1.89, F3 1.89"}, "bader_charges_e": {"Hf1": 2.78, "F5": -0.69}}, {"state": "Ga(NMe₂)₃", "formula": "GaC₆H₁₈N₃", "bonded_neighbours_Å": {"Ga1": "N11 1.81, N20 1.81, N2 1.81"}, "bader_charges_e": {"Ga1": 1.65, "N20": -1.27}}, {"state": "GaF(NMe₂)₂", "formula": "GaC₄H₁₂N₂F", "bonded_neighbours_Å": {"Ga1": "F2 1.76, N3 1.79, N12 1.79"}, "bader_charges_e": {"Ga1": 1.75, "F2": -0.75, "N12": -1.28}}]}, "run_times": ["r²SCAN+rVV10 relaxation in our DFT code, with the learned potential PET-MAD choosing the steps, 17 runs (160 to 181 atoms): 95 to 544 s each on 16 vCPUs (AMD EPYC, AMD EPYC 9755, Intel Xeon, Intel Xeon 6975P-C).", "r²SCAN+rVV10 single point in our DFT code, with a search for lower electronic states, 17 runs (160 to 181 atoms): 261 to 1,234 s each on 16 vCPUs (AMD EPYC, AMD EPYC 9755, Intel Xeon).", "search for low forms with the learned potential PET-MAD and D3(BJ), 7 runs (160 to 181 atoms): 3,194 to 6,124 s each on 16 vCPUs (AMD EPYC).", "search for low forms with the learned potential PET-MAD and D3(BJ) (165 atoms): 3,298 s on 32 vCPUs (AMD EPYC).", "rev-vdW-DF2 single point in our DFT code, with a search for lower electronic states, 5 runs (160 to 181 atoms): 113 to 273 s each on 16 vCPUs (AMD EPYC, AMD EPYC 9755, Intel Xeon).", "RPBE single point in our DFT code, with a search for lower electronic states, 5 runs (160 to 181 atoms): 76 to 244 s each on 16 vCPUs (AMD EPYC, AMD EPYC 9755).", "HSE06-D3(BJ) single point in our DFT code, with a search for lower electronic states, 3 runs (165 to 181 atoms): 26 to 34 s each on one H100.", "ωB97M-V single point in our DFT code, with a search for lower electronic states, 3 runs (165 to 181 atoms): 86 to 113 s each on one H100.", "search for a molecule's low forms with the learned potential OrbMol-v2, 6 runs (2 to 28 atoms): 16 to 105 s each on 8 vCPUs (AMD EPYC, Intel Xeon).", "r²SCAN+rVV10 relaxation of a molecule in our DFT code, with the learned potential OrbMol-v2 choosing the steps, 6 runs (2 to 28 atoms): 12 to 103 s each on 16 vCPUs (AMD EPYC).", "r²SCAN+rVV10 single point of a molecule in our DFT code, with a search for lower electronic states, 3 runs (2 to 10 atoms): 32 to 57 s each on 8 vCPUs (AMD EPYC).", "rev-vdW-DF2 single point of a molecule in our DFT code, with a search for lower electronic states, 3 runs (2 to 10 atoms): 18 to 26 s each on 8 vCPUs (AMD EPYC).", "RPBE single point of a molecule in our DFT code, with a search for lower electronic states, 3 runs (2 to 10 atoms): 9 to 13 s each on 8 vCPUs (AMD EPYC).", "HSE06-D3(BJ) single point of a molecule in our DFT code, with a search for lower electronic states, 2 runs (2 to 10 atoms): 19 to 29 s each on 8 vCPUs (AMD EPYC).", "ωB97M-V single point of a molecule in our DFT code, with a search for lower electronic states, 2 runs (2 to 10 atoms): 66 to 83 s each on 8 vCPUs (AMD EPYC).", "HSE06-D3(BJ) single point in our DFT code, with a search for lower electronic states, 2 runs (160 atoms): 26 to 27 s each on one H200.", "ωB97M-V single point in our DFT code, with a search for lower electronic states, 2 runs (160 atoms): 71 to 72 s each on one H200.", "r²SCAN+rVV10 single point of a molecule in our DFT code, with a search for lower electronic states, 3 runs (20 to 28 atoms): 36 to 92 s each on 16 vCPUs (AMD EPYC).", "rev-vdW-DF2 single point of a molecule in our DFT code, with a search for lower electronic states, 3 runs (20 to 28 atoms): 24 to 84 s each on 16 vCPUs (AMD EPYC, Intel Xeon).", "RPBE single point of a molecule in our DFT code, with a search for lower electronic states, 3 runs (20 to 28 atoms): 15 to 26 s each on 16 vCPUs (AMD EPYC, Intel Xeon).", "HSE06-D3(BJ) single point of a molecule in our DFT code, with a search for lower electronic states, 4 runs (5 to 28 atoms): 11 to 22 s each on one H200.", "ωB97M-V single point of a molecule in our DFT code, with a search for lower electronic states, 3 runs (20 to 28 atoms): 17 to 38 s each on one H200.", "ωB97M-V single point of a molecule in our DFT code, with a search for lower electronic states (5 atoms): 17 s on one H100.", "r²SCAN+rVV10 single point of the bulk crystal in our DFT code, with a search for lower electronic states (30 atoms): 32 s on 16 vCPUs (AMD EPYC).", "rev-vdW-DF2 single point of the bulk crystal in our DFT code, with a search for lower electronic states (30 atoms): 13 s on 16 vCPUs (AMD EPYC).", "RPBE single point of the bulk crystal in our DFT code, with a search for lower electronic states (30 atoms): 12 s on 16 vCPUs (AMD EPYC).", "HSE06-D3(BJ) single point of the bulk crystal in our DFT code, with a search for lower electronic states (30 atoms): 26 s on one H200.", "ωB97M-V single point of the bulk crystal in our DFT code, with a search for lower electronic states (30 atoms): 43 s on one H200."]}